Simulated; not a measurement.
{"material": "amorphous SiO₂/largely crystalline HfO₂ with an oxide layer of 75% Pm and 25% Sn", "family": "dipole layers between amorphous silica and largely crystalline hafnia", "design": {"dopant": "Sn", "codopant": "Pm", "share": 75}, "added_cations_1e14_per_cm2": {"Pm": 5.44, "Sn": 1.81}, "method": "Learned potentials made this structure. NEP89 quenched the two films, and PET-MAD relaxed them, and then, with every mass set to 25 u, melted the middle of the stack at 5000 K, held it at 3200 K for 4.5 ps, cooled it to 1400 K in 9 ps and then to 100 K, and relaxed it. r²SCAN in our DFT code at 500 eV (PAW, Γ point, dipole correction) then relaxed it for up to 12 steps, towards 0.12 eV/Å. Atoms tagged 0 stayed where the potentials put them, and those tagged 2 moved as one body. The undoped stacks' and crystalline oxides' values were calculated beforehand in our DFT code, with the same PAW files. A threshold shift is the vacuum step of a blank, which is the same stack with a layer of HfO₂, less this stack's. The learned potential is poor for open 4f shells, so it melted La in place of Pm, and only the DFT relaxation tells the two apart. There Pm is trivalent, with its 4f electrons held in the core, so their levels are left out of the gap.", "check_against_measurements": "This method missed its check: for six elements, differences between mean shifts were 0.32 V off, where 0.25 was allowed and predicting no change gives 0.44. That supports a large change's direction, and not its size. The other quantities are unchecked. No measured shift was compared for Pm. No measured shift was compared for Sn.", "limits": "There is no silicon channel, gate metal or fixed charge, and the layer was put at the interface by hand. The potentials have no explicit long-range electrostatics. PET-MAD's energies favour large dipoles more than r²SCAN's do, so it probably exaggerates differences between layers. The slab's free faces can set its gap. The melt's height is fixed by an assumed volume for each oxide, which the added thickness mostly repeats.", "note": "This is one small glass. Its step scatters from glass to glass by 0.6 to 1.2 V, depending on the layer, so only the mean of many is a prediction. A state's shares are as our DFT code divides it among the atoms, and another division would give other shares.", "caution": "Some of these results are doubtful; see the notes after them.", "zero_of_the_shifts": "The blank only adds HfO₂ to HfO₂, which should shift nothing, yet its vacuum step lies 0.26 ± 0.05 V from that of the stack with no layer, for an unknown cause. So the zero of these shifts is unsure by about that much, and those from the blank were mostly more negative than the measured ones.", "threshold_shift_of_all_cells_V": {"mean": -0.425, "standard_error": 0.08, "cells": 123, "mean_from_the_stack_with_no_layer": -0.168}, "r2SCAN": {"vacuum_step_hafnia_less_silica_eV": -0.124, "slab_gap_eV": 2.758, "highest_filled_state_shares": {"O": 0.94, "Si": 0.0, "Hf": 0.05, "Pm": 0.01, "Sn": 0.0}, "lowest_empty_state_shares": {"O": 0.58, "Si": 0.05, "Hf": 0.01, "Pm": 0.11, "Sn": 0.26}, "threshold_shift_V": -1.106, "largest_force_left_eV_per_angstrom": 0.282, "dopants": {"Pm": {"effective_coordination_number": 4.62, "oxygen_bond_angstrom": 2.305, "share_of_its_oxygens_on_Si": 0.16, "share_of_its_oxygens_on_Hf": 0.58}, "Sn": {"effective_coordination_number": 4.13, "oxygen_bond_angstrom": 1.991, "share_of_its_oxygens_on_Si": 0.44, "share_of_its_oxygens_on_Hf": 0.22}}, "Si_O_Si_bridges": 45, "oxygens_on_one_Si": 6, "O_O_bonds": 0}, "structure_from_the_learned_potentials": {"cell_angstrom": [10.5, 10.5, 30.0], "elements": "O Si O O Si Si O O O O O Si O Si O Si O O Si O O O O Si Si O Si O Si O Si O O O Si Si O O Si O O O Si O Si O Si Si Si O O O Si Si O O O Si O O O O O O O Si O O O O O O O O O Hf Hf O O O O O O O O Hf O O O O O O O Hf O O O O O O Hf Hf O O O O Hf O Hf Hf O O O Hf Hf O O O O Hf O O O Hf O Hf O O O Hf Hf Hf O Hf O Hf O Hf Hf Hf Hf O O Hf Pm O O O O Pm O Pm O O Pm O O Pm O Pm Sn Sn O O O", "tags": "100000110010011000101101101111001010101110010001001100001110001000001010212211122222122112221212211112211111122111121221112122222222221111221111111111111111111111111", "positions_angstrom": [[8.427, 9.286, 9.882], [5.124, 1.172, 6.489], [5.323, 3.706, 8.827], [8.865, 1.651, 6.192], [7.66, 2.62, 6.711], [10.136, 1.412, 7.162], [7.322, 3.585, 12.168], [3.667, 0.658, 10.698], [8.237, 4.099, 6.459], [4.528, 6.225, 8.833], [2.448, 0.111, 13.005], [8.641, 9.618, 8.319], [7.549, 8.554, 5.468], [3.396, 1.187, 12.222], [2.609, 2.674, 12.179], [0.167, 6.698, 8.853], [8.772, 8.165, 7.617], [3.753, 8.69, 9.294], [2.92, 10.02, 9.721], [9.89, 0.076, 8.041], [9.659, 4.498, 10.498], [4.558, 1.664, 13.244], [0.75, 8.021, 8.057], [10.11, 7.845, 13.528], [2.32, 9.071, 12.389], [2.434, 0.303, 8.353], [7.494, 8.283, 10.76], [7.996, 6.886, 11.273], [2.075, 3.758, 11.061], [3.326, 4.302, 10.209], [5.025, 7.752, 8.878], [9.002, 6.321, 5.649], [6.355, 1.805, 10.532], [10.246, 2.674, 8.191], [7.816, 9.96, 13.019], [6.013, 2.256, 9.024], [6.914, 9.883, 14.361], [3.163, 4.462, 7.43], [10.05, 3.03, 9.808], [1.312, 4.978, 11.774], [6.836, 9.255, 11.914], [3.552, 1.296, 6.109], [1.809, 5.321, 7.128], [0.269, 10.485, 18.691], [9.44, 5.14, 6.677], [1.423, 5.681, 8.681], [2.34, 0.419, 6.743], [10.364, 5.685, 11.42], [8.935, 7.883, 6.009], [7.305, 10.165, 7.595], [1.892, 9.341, 10.815], [7.912, 1.06, 12.685], [4.047, 4.688, 8.822], [1.264, 8.144, 6.508], [5.156, 1.198, 8.127], [0.493, 4.634, 6.407], [6.136, 7.831, 9.985], [7.66, 2.184, 11.494], [8.999, 2.053, 10.551], [9.471, 5.82, 8.155], [0.996, 1.225, 6.338], [10.416, 8.448, 5.604], [9.921, 6.336, 12.844], [2.024, 6.709, 6.261], [6.22, 2.295, 5.999], [6.49, 9.203, 6.546], [7.465, 2.416, 8.315], [5.609, 8.139, 7.402], [0.022, 6.964, 10.417], [2.268, 9.375, 6.221], [1.095, 2.803, 10.231], [5.518, 10.246, 5.812], [4.383, 5.031, 24.482], [10.339, 5.045, 20.779], [6.868, 10.28, 22.715], [8.343, 3.28, 24.102], [9.567, 6.863, 20.305], [2.688, 7.663, 19.533], [7.706, 1.535, 17.198], [1.618, 3.277, 22.716], [4.386, 8.529, 24.479], [6.865, 3.281, 22.719], [9.59, 3.289, 22.514], [4.386, 1.53, 24.48], [7.683, 6.557, 19.728], [5.753, 5.031, 23.009], [4.343, 10.282, 22.522], [5.543, 4.965, 20.856], [4.428, 4.827, 12.919], [1.618, 6.777, 22.718], [1.943, 1.525, 24.529], [9.638, 1.532, 24.468], [5.602, 1.569, 20.808], [0.504, 5.028, 23.001], [0.161, 8.488, 20.923], [7.197, 8.531, 24.53], [1.942, 5.025, 24.531], [3.072, 1.513, 20.742], [5.298, 8.552, 20.783], [5.98, 10.308, 18.882], [1.74, 1.444, 19.158], [0.507, 8.526, 22.999], [4.339, 6.782, 22.524], [9.193, 9.108, 12.952], [10.302, 6.813, 18.456], [7.385, 7.981, 17.074], [6.867, 1.728, 19.019], [2.998, 5.049, 20.62], [6.654, 8.291, 18.865], [0.508, 1.526, 22.998], [7.198, 1.529, 24.529], [6.271, 6.904, 13.799], [5.261, 6.713, 18.777], [9.73, 10.257, 20.362], [4.058, 3.354, 20.442], [1.943, 8.528, 24.53], [2.53, 5.36, 17.135], [6.867, 6.78, 22.72], [1.62, 10.278, 22.713], [3.117, 3.515, 16.957], [4.28, 9.348, 15.408], [2.072, 3.443, 15.105], [9.636, 5.032, 24.475], [9.618, 3.166, 20.314], [9.638, 8.529, 24.47], [8.344, 6.778, 24.103], [4.338, 3.286, 22.524], [9.591, 6.781, 22.514], [7.196, 5.03, 24.532], [3.088, 3.276, 24.108], [8.344, 10.279, 24.1], [5.755, 1.53, 23.008], [9.594, 10.281, 22.514], [3.09, 10.276, 24.106], [1.384, 8.328, 16.774], [6.515, 5.027, 18.92], [2.767, 3.198, 18.898], [4.096, 6.658, 20.461], [3.09, 6.776, 24.108], [5.756, 8.531, 23.008], [4.402, 10.443, 20.282], [1.962, 1.819, 17.045], [7.896, 3.632, 19.437], [1.724, 6.906, 18.028], [2.369, 10.222, 16.156], [8.399, 1.303, 20.229], [1.156, 8.304, 13.211], [6.796, 4.994, 17.013], [0.082, 2.846, 18.647], [9.546, 9.061, 16.992], [10.426, 0.285, 15.767], [10.125, 2.4, 16.395], [8.418, 3.564, 15.144], [3.148, 10.489, 18.702], [6.796, 2.099, 15.169], [9.659, 7.593, 15.038], [3.802, 8.405, 12.556], [7.827, 5.978, 15.439], [0.388, 1.524, 20.884], [6.146, 5.537, 11.788], [5.286, 8.584, 13.991], [3.66, 3.446, 13.979], [4.72, 3.16, 15.695], [8.489, 8.96, 19.467], [5.355, 3.238, 18.738]]}, "structure_after_r2SCAN": {"cell_angstrom": [10.5, 10.5, 30.0], "elements": "O Si O O Si Si O O O O O Si O Si O Si O O Si O O O O Si Si O Si O Si O Si O O O Si Si O O Si O O O Si O Si O Si Si Si O O O Si Si O O O Si O O O O O O O Si O O O O O O O O O Hf Hf O O O O O O O O Hf O O O O O O O Hf O O O O O O Hf Hf O O O O Hf O Hf Hf O O O Hf Hf O O O O Hf O O O Hf O Hf O O O Hf Hf Hf O Hf O Hf O Hf Hf Hf Hf O O Hf Pm O O O O Pm O Pm O O Pm O O Pm O Pm Sn Sn O O O", "tags": "100000110010011000101101101111001010101110010001001100001110001000001010212211122222122112221212211112211111122111121221112122222222221111221111111111111111111111111", "positions_angstrom": [[8.45, 9.274, 9.88], [5.124, 1.172, 6.489], [5.323, 3.706, 8.827], [8.865, 1.651, 6.192], [7.66, 2.62, 6.711], [10.136, 1.412, 7.162], [7.433, 3.437, 12.379], [3.719, 0.686, 10.648], [8.237, 4.099, 6.459], [4.528, 6.225, 8.833], [2.669, 0.048, 13.033], [8.641, 9.618, 8.319], [7.549, 8.554, 5.468], [3.498, 1.186, 12.195], [2.632, 2.633, 12.198], [0.167, 6.698, 8.853], [8.772, 8.165, 7.617], [3.753, 8.69, 9.294], [2.954, 10.033, 9.723], [9.89, 0.076, 8.041], [9.666, 4.483, 10.485], [4.717, 1.7, 13.102], [0.75, 8.021, 8.057], [10.32, 7.847, 13.466], [2.544, 9.019, 12.382], [2.434, 0.303, 8.353], [7.534, 8.203, 10.705], [8.039, 6.758, 11.066], [2.087, 3.704, 11.08], [3.278, 4.239, 10.152], [5.025, 7.752, 8.878], [9.002, 6.321, 5.649], [6.381, 1.851, 10.546], [10.246, 2.674, 8.191], [7.956, 9.831, 13.034], [6.013, 2.256, 9.024], [7.118, 9.614, 14.386], [3.163, 4.462, 7.43], [10.058, 3.004, 9.825], [1.32, 4.939, 11.768], [6.96, 9.071, 11.969], [3.552, 1.296, 6.109], [1.809, 5.321, 7.128], [0.612, 10.222, 18.537], [9.44, 5.14, 6.677], [1.423, 5.681, 8.681], [2.34, 0.419, 6.743], [10.392, 5.668, 11.404], [8.935, 7.883, 6.009], [7.305, 10.165, 7.595], [1.986, 9.352, 10.856], [7.973, 0.913, 12.651], [4.047, 4.688, 8.822], [1.264, 8.144, 6.508], [5.156, 1.198, 8.127], [0.493, 4.634, 6.407], [6.144, 7.896, 9.955], [7.69, 2.089, 11.549], [8.994, 2.038, 10.556], [9.471, 5.82, 8.155], [0.996, 1.225, 6.338], [10.416, 8.448, 5.604], [9.947, 6.349, 12.818], [2.024, 6.709, 6.261], [6.22, 2.295, 5.999], [6.49, 9.203, 6.546], [7.465, 2.416, 8.315], [5.609, 8.139, 7.402], [0.071, 6.958, 10.415], [2.268, 9.375, 6.221], [1.085, 2.744, 10.268], [5.518, 10.246, 5.812], [4.631, 4.797, 24.268], [10.579, 4.787, 20.542], [7.116, 10.046, 22.5], [8.591, 3.046, 23.887], [9.848, 6.618, 20.091], [3.013, 7.54, 19.383], [7.918, 1.422, 17.004], [1.866, 3.043, 22.501], [4.634, 8.295, 24.264], [7.113, 3.047, 22.505], [9.838, 3.055, 22.3], [4.634, 1.296, 24.265], [7.97, 6.313, 19.479], [6.001, 4.797, 22.795], [4.591, 10.048, 22.308], [5.81, 4.728, 20.596], [4.48, 4.842, 12.743], [1.866, 6.543, 22.504], [2.191, 1.291, 24.315], [9.886, 1.298, 24.253], [5.84, 1.372, 20.562], [0.752, 4.794, 22.786], [0.434, 8.245, 20.715], [7.445, 8.298, 24.316], [2.19, 4.791, 24.316], [3.333, 1.261, 20.52], [5.614, 8.318, 20.582], [6.269, 10.069, 18.694], [2.015, 1.238, 18.952], [0.756, 8.292, 22.784], [4.587, 6.548, 22.309], [9.39, 9.083, 12.891], [10.642, 6.579, 18.272], [7.794, 7.765, 16.892], [7.116, 1.497, 18.829], [3.276, 4.893, 20.5], [6.976, 8.076, 18.647], [0.756, 1.292, 22.784], [7.446, 1.295, 24.315], [6.605, 6.682, 13.822], [5.572, 6.514, 18.529], [10.024, 10.018, 20.176], [4.271, 3.167, 20.262], [2.191, 8.294, 24.315], [3.048, 5.277, 17.099], [7.115, 6.546, 22.505], [1.868, 10.044, 22.498], [3.584, 3.413, 16.974], [4.441, 8.871, 15.401], [2.371, 3.456, 15.107], [9.884, 4.799, 24.261], [9.86, 2.92, 20.048], [9.886, 8.295, 24.256], [8.592, 6.544, 23.888], [4.586, 3.052, 22.31], [9.839, 6.547, 22.299], [7.444, 4.796, 24.318], [3.336, 3.042, 23.894], [8.592, 10.045, 23.885], [6.003, 1.296, 22.793], [9.842, 10.047, 22.299], [3.338, 10.042, 23.891], [1.645, 8.218, 16.656], [6.769, 4.814, 18.677], [2.864, 3.094, 18.832], [4.408, 6.461, 20.251], [3.338, 6.542, 23.894], [6.004, 8.297, 22.793], [4.669, 10.2, 20.062], [2.463, 1.676, 16.884], [8.067, 3.386, 19.281], [2.058, 6.786, 17.872], [2.716, 10.044, 16.126], [8.668, 1.041, 19.958], [1.376, 8.199, 13.144], [7.143, 4.659, 16.744], [0.281, 2.57, 18.35], [9.936, 9.024, 16.88], [10.878, 0.203, 15.66], [10.827, 2.395, 16.045], [9.162, 3.818, 15.138], [3.445, 10.28, 18.458], [7.304, 2.663, 15.332], [9.959, 7.625, 14.997], [4.034, 8.371, 12.507], [8.298, 6.028, 15.407], [0.643, 1.323, 20.658], [6.428, 5.375, 11.95], [5.534, 8.363, 13.959], [3.895, 3.451, 13.895], [5.058, 3.207, 15.507], [8.803, 8.742, 19.24], [5.44, 3.096, 18.409]]}, "notes_on_the_results": {"known_limit": "Where our DFT code holds a lanthanide's 4f shell in the core, it uses pslibrary's PAW files with an added f projector. That projector was set by agreement with VASP, so a repeat in VASP isn't wholly independent. "}, "run_times": ["melt and quench of 2 cells with the learned potential PET-MAD, 64 runs (165 atoms): 2,199 to 6,314 s each on 4 vCPUs (AMD EPYC, Intel Xeon).", "r²SCAN relaxation in our DFT code, 126 runs (165 atoms): 157 to 1,215 s each on 16 vCPUs (AMD EPYC, Intel Xeon).", "HSE06 single point in our DFT code, 4 runs (165 atoms): 413 to 1,012 s each on 16 vCPUs (AMD EPYC, Intel Xeon)."]}